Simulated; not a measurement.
{"formula": "Sc6PdP2Se3", "space_group": "C2/m", "property": "electric field gradients and quadrupole couplings", "method": {"name": "r²SCAN", "program": "dft", "known_error": "In our tests on 74 crystals, 83 quadrupole couplings of various elements lay typically 10% from the measured ones, and within 25% four times in five, though small ones can be far off."}, "notes": ["The gradients are for atoms at rest. Vzz is the tensor's principal value of largest size. A coupling is the size of eQVzz/h, for the isotope's tabulated quadrupole moment Q (Stone, IAEA, INDC(NDS)-0833, 2021). A site's number counts its element's sites in the structure's order."], "caution": "Some of these results are doubtful; see the notes after them.", "values": {"sites": {"Sc1": {"Vzz_1e21_V_per_m2": -0.54, "asymmetry": 0.12, "Vzz_axis": "along a (towards a neighbouring Se)", "isotope": "45Sc", "quadrupole_coupling_size_MHz": 2.86, "highest_NQR_line_MHz": 0.611}, "Sc2": {"Vzz_1e21_V_per_m2": 0.25, "asymmetry": 0.41, "Vzz_axis": "at 60° to its shortest bond (to P)", "isotope": "45Sc", "quadrupole_coupling_size_MHz": 1.3, "highest_NQR_line_MHz": 0.275}, "Sc3": {"Vzz_1e21_V_per_m2": 0.72, "asymmetry": 0.72, "Vzz_axis": "along b", "isotope": "45Sc", "quadrupole_coupling_size_MHz": 3.83, "highest_NQR_line_MHz": 0.775}, "Pd": {"Vzz_1e21_V_per_m2": null}, "P": {"Vzz_1e21_V_per_m2": 0.14, "asymmetry": 0.34}, "Se1": {"Vzz_1e21_V_per_m2": 1.44, "asymmetry": 0.9}, "Se2": {"Vzz_1e21_V_per_m2": 1.16, "asymmetry": 0.23}}}, "structure": {"cell": {"a": 16.749, "b": 3.788, "c": 7.718, "beta": 103.64}, "sites": [["Sc", "4i", 0.1676, 0, 0.0996], ["Sc", "4i", 0.1728, 0, 0.5715], ["Sc", "4i", 0.4944, 0, 0.7533], ["Pd", "2a", 0, 0, 0], ["P", "4i", 0.3331, 0, 0.6657], ["Se", "2c", 0, 0, 0.5], ["Se", "4i", 0.3338, 0, 0.1675]], "relaxed_in": "r²SCAN", "starting_structure": "a calculated one from the Alexandria database"}, "ground_state": {"method": "r²SCAN", "program": "dft", "energy_above_hull_meV_per_atom": 77, "magnetic_order": "none"}, "notes_on_the_results": {"notes": ["In 10²¹ V/m², Vzz comes out as −7.58 (asymmetry 0.06) at Pd. That isn't given as a value, since it's what is left of large parts that cancel, on which our codes have disagreed.", "At Sc1, a coarser mesh of k-points changes the gradient by 9%.", "At Sc2, a coarser mesh of k-points changes the gradient by 10%.", "At P, Se1 and Se2, a coarser mesh of k-points may change the gradient by up to a quarter, or by 0.04 × 10²¹ V/m² where it is small.", "Where the asymmetry is near 1, Vzz's sign and axis say little."]}, "run_times": {"this_property": ["r²SCAN single point with electric field gradients, 2 runs (12 atoms): 20 s (450 k-points) and 31 s (972 k-points) on 16 vCPUs (Intel Xeon)."]}}